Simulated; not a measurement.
{"formula": "CsAlF4", "space_group": "P-62m", "property": "spin–orbit splittings at the band edges", "method": {"name": "r²SCAN with spin–orbit coupling", "program": "dft", "known_error": "In our tests on 11 semiconductors with no atom heavier than tellurium, r²SCAN's split-off energies were typically 5% under the measured ones (in Carrier and Wei, arXiv:cond-mat/0403409), while its gaps are usually too narrow, and its spin splittings have had only one test against measurement (Sakano et al., arXiv:1205.3005)."}, "notes": ["The bands, and so the gap, were made self-consistent with spin–orbit coupling, with no atom moved.", "The remaining notes are on the crystal's structure and ground state.", "The gap of a halide in r²SCAN is typically 25 to 35% too narrow, by our tests."], "structure": {"cell": {"a": 9.467, "c": 3.717}, "sites": [["Cs", "3f", 0.4305, 0, 0], ["Al", "3g", 0.7828, 0, 0.5], ["F", "3f", 0.7908, 0, 0], ["F", "3g", 0.1546, 0, 0.5], ["F", "6k", 0.1572, 0.7357, 0.5]], "relaxed_in": "r²SCAN", "starting_structure": "a measured one from the Crystallography Open Database"}, "values": {"r²SCAN_gap_without_the_coupling_eV": 8.07, "r²SCAN_gap_with_the_coupling_eV": 8.06, "valence_top_at": "K", "conduction_bottom_at": "Γ", "valence_spin_splitting_meV": 0, "conduction_spin_splitting_meV": 0, "conduction_spin_splitting_coefficient_α_eV_Å": "under 0.05"}, "ground_state": {"method": "r²SCAN", "program": "dft", "energy_above_hull_meV_per_atom": 0, "magnetic_order": "none"}, "notes_on_the_results": {"notes": ["Without the coupling, neither edge is a threefold level that lies clear of the other bands, so no split-off energy is given.", "Spins at the valence edge: the band's two branches lie within 1 meV of each other. The edge is a valley away from the k-points at which time reversal makes them meet, so it has no linear coefficient. Of such points the band comes nearest to the edge at M, 2.8 meV lower, near which its branches part by 2αk, with α of 0.05 eV Å along [0 0 1] and next to nothing across it.", "Spins at the conduction edge: the band's two branches lie within 1 meV of each other. Near Γ they have no splitting that is linear in k, or one with a coefficient under 0.05 eV Å."]}, "run_times": {"this_property": ["r²SCAN+SOC single point with band energies (18 atoms, 54 k-points, with a search for the band edges over many further k-points): 42 s on 16 vCPUs (AMD EPYC)."]}}